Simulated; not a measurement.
{"formula": "CaLaON", "space_group": "Pmma", "property": "refractive index and optical absorption", "method": {"name": "r²SCAN by independent particles, moved to HSE06's gap, without excitons, local fields, phonons or spin–orbit coupling", "program": "dft", "known_error": "In our tests on 54 crystals with direct gaps over 1.2 eV, it missed the refractive index measured below the gap by 3% on average, while Abbe numbers were about a quarter too high, and absorption near the edge was often only half the measured."}, "notes": ["r²SCAN misplaces the f levels of La, so the transitions from or to them are unreliable.", "The onsets share the error of HSE06's gap. In our tests on 150 semiconductors to which it gave 1 to 4 eV, HSE06 missed the measured gap by 0.3 eV on average, and was up to about 1 eV too narrow in ionic ones.", "Coordinates of k are in the reciprocal axes of the conventional cell.", "The remaining notes are on the crystal's structure and ground state.", "The gap in r²SCAN is typically 20 to 30% too narrow, by our tests."], "values": {"refractive_index_at_long_wavelengths": 2.18, "electronic_permittivity": 4.74, "refractive_index_at_589_nm": 2.31, "refractive_index_at_589_nm_by_polarisation": {"along a": 2.17, "along b": 2.52, "along c": 2.21}, "birefringence_at_long_wavelengths": 0.306, "birefringence_at_589_nm": 0.352, "abbe_number": null, "onset_of_direct_absorption_at_1_per_μm_eV": 2.44, "onset_above_band_gap_eV": 0.12, "onset_of_direct_absorption_at_10_per_μm_eV": 3.57, "direct_absorption_at_589_nm_per_μm": 0, "efficiency_of_an_ideal_solar_cell_0.5_μm_thick_by_direct_absorption_percent": 11.1}, "structure": {"cell": {"a": 5.07, "b": 4.068, "c": 7.424}, "sites": [["Ca", "2e", 0.25, 0, 0.1512], ["La", "2f", 0.25, 0.5, 0.6742], ["O", "2f", 0.25, 0.5, 0.3317], ["N", "2e", 0.25, 0, 0.8321]], "relaxed_in": "r²SCAN", "starting_structure": "a calculated one from the Open Quantum Materials Database"}, "ground_state": {"method": "r²SCAN", "program": "dft", "energy_above_hull_meV_per_atom": 129, "magnetic_order": "none"}, "notes_on_the_results": {"notes": ["Every transition is moved up by 0.68 eV, which makes the least direct gap 2.36 eV, as in HSE06. The band gap in HSE06 is 2.32 eV, and without phonons nothing is absorbed between the two.", "The transition across r²SCAN's least direct gap, at a point near k = (0, 0.36, 0), is weak: its Kane energy 2|p|²/m is 0.23 eV, as a mean over polarisations (0.70 along a, 0.00 along b and 0.00 along c). The first transition at that point whose mean Kane energy is 1 eV or more lies 1.64 eV higher.", "Some polarisation reaches 1 per μm at 2.36 eV, and at 3.27 eV all of them do, a spread of 0.91 eV. By axis, it is first reached at 2.36 eV along a, 3.27 eV along b and 3.11 eV along c.", "Up to 9 eV, the mean ε₂, smoothed by 0.1 eV, has peaks of 4.9 at 4.2 eV and 4.4 at 6.2 eV.", "The mean index rises by 0.1134 from 656 to 486 nm, for an Abbe number of 11.5, which doesn't count, since the crystal absorbs at or near those wavelengths.", "Sunlight (AM1.5G) offers 8.7 mA/cm² above the band gap of 2.32 eV, of which a film 500 nm thick on a mirror, with no reflection at its front, absorbs 6.0. With only the radiative loss of a perfect absorber with that gap, a film's efficiency would be 11.1%."]}, "run_times": {"this_property": ["HSE06 single point with band energies (8 atoms, 64 k-points, bands at 3 k-points): 20 s on 16 vCPUs (Intel Xeon).", "r²SCAN single point with independent-particle optics (8 atoms, 120 k-points, 60-point k-mesh for the optics, 97 bands, k·p interpolation between the k-points): 47 s on 4 vCPUs (Intel Xeon).", "r²SCAN single point with independent-particle optics (8 atoms, 120 k-points, 1 k-point for the optics, 48 empty bands): 12 s on 4 vCPUs (Intel Xeon).", "Together these used 9.3 vCPU-minutes."]}}